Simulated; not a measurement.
{"formula": "EuNi2V2O8", "space_group": "R-3", "property": "magnetic ordering temperature, exchange couplings and magnons", "method": {"name": "r²SCAN+U (U = 5.4 eV on Eu, 2.4 eV on Ni and 1 eV on V) linear response, with a classical Monte Carlo", "program": "The DFT code and UppASD 6.0.2", "known_error": "It gave 0.5 to 2.9 times the measured one, and came within a quarter for none."}, "notes": ["These values belong to the calculated collinear order, which may well not be the real one, and another order would have others.", "The spins are turned slightly, with all the electrons free to relax, and the energy is mapped on E = −Σ J e·e over pairs of unit vectors, so a positive J favours parallel spins.", "The model leaves out anisotropy, which can hold a collinear order against a small gain.", "The Curie–Weiss temperature is much rougher than an ordering temperature, and can have the wrong sign where couplings compete.", "A coupling's neighbours are the number of such pairs that an atom of its first site has, on average.", "With a U the couplings and magnons may still be too strong. Classical spins order too low, which can hide that in the temperature.", "The remaining notes are on the crystal's structure and ground state.", "r²SCAN can make the volume of a compound of divalent Eu 5% too small.", "r²SCAN puts europium's filled 4f states too high, so the real gap may be much wider than r²SCAN's.", "r²SCAN+U can choose the wrong magnetic order, or give one to a crystal that really has none."], "caution": "Some of these results are doubtful; see the notes after them.", "structure": {"cell": {"a": 4.989, "c": 21.195}, "sites": [["Eu", "3a", 0, 0, 0], ["Ni", "6c", 0, 0, 0.1711], ["V", "6c", 0, 0, 0.4196], ["O", "6c", 0, 0, 0.3414], ["O", "18f", 0.009, 0.3243, 0.1103]], "relaxed_in": "r²SCAN+U (U = 2.4 eV on Ni and 1 eV on V)", "starting_structure": "a calculated one from the Open Quantum Materials Database"}, "values": {"curie_temperature_K": null, "mean_field_temperature_K": null, "curie_weiss_temperature_K": -10, "model_keeps_the_order": false, "magnon_bandwidth_meV": null, "mean_spins_with_what_they_induce_μB": {"Eu": 7.0, "Ni": 1.98}, "chief_couplings": [{"pair": "Ni–Ni", "distance_Å": 2.89, "neighbours": 3, "spins": "opposed", "J_meV": -7.67}, {"pair": "Ni–Ni", "distance_Å": 4.99, "neighbours": 6, "spins": "parallel", "J_meV": -0.13}, {"pair": "Ni–Ni", "distance_Å": 5.76, "neighbours": 3, "spins": "opposed", "J_meV": 0.18}, {"pair": "Eu–Ni", "distance_Å": 3.63, "neighbours": 2, "spins": "half opposed", "J_meV": -0.21}, {"pair": "Eu–Ni", "distance_Å": 4.49, "neighbours": 6, "spins": "half opposed", "J_meV": 0.2}]}, "ground_state": {"method": "r²SCAN+U", "program": "dft", "energy_above_hull_meV_per_atom": 56, "magnetic_order": "ferrimagnetic", "kind_of_order_is_decided_in_this_method": false}, "notes_on_the_results": {"notes": ["Europium's couplings are weak, so they can be sensitive to the PAW data, to the U, and to the orbitals on which that acts, which here are orthogonalised pseudo-atomic ones.", "In this calculation it is an insulator.", "All of one atom's couplings add up to: Eu +0.46, Ni +21.8 meV. In such a sum each counts as positive where it favours this order. The model fades them out between 7 and 14 Å, and each sum is of the faded ones, though the chief couplings are given whole. In the model, parallel spins lie 15 meV per spin above this order, with the structure held.", "Cooled in UppASD, the model ends in another collinear order, 0.77 meV per spin below this order. That gain is 9.6% of the cooled state's energy. In that state the Eu–Ni pairs at 4.49 Å that are opposed in this order have a mean cosine of +1.00, and the Eu–Ni pairs at 6.17 Å that are parallel in this order have a mean cosine of −1.00.", "In a classical Monte Carlo (UppASD) the cooled state orders at 35 K, against 85 K in mean field. Since that state isn't the collinear order that was calculated, neither of its temperatures is given as a value. In a ferrimagnet the Curie–Weiss temperature describes only the susceptibility far above the transition, and says little about the transition itself.", "The response is on a k-mesh of 140 points, with a smearing of 0.05 eV.", "With the same couplings, quantum spins that all had one S would have mean-field and Curie–Weiss temperatures (S + 1)/S times as large as these classical ones. But the model's moments differ in size, and if the real spins do too, no such factor holds.", "The remaining notes are on the crystal's structure and ground state.", "The magnetic order is undecided, since the lowest states are too close to rank with confidence."]}, "run_times": {"this_property": ["r²SCAN+U single point (13 atoms, 108 k-points, spin-polarised, light settings): 18 s on 16 vCPUs (Intel Xeon).", "r²SCAN+U single point with exchange couplings (13 atoms, 140 k-points, spin-polarised): 8.7 min on 8 vCPUs (Intel Xeon).", "UppASD, classical Heisenberg Monte Carlo temperature scan with the model's ground state (3 spins and 340 couplings per cell, supercells of some thousands of spins): 2.6 min on 2 vCPUs (Intel Xeon).", "Together these used 79 vCPU-minutes."]}}